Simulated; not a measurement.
{"formula": "CuBe2GaSe4", "space_group": "I-42m", "property": "band gap under pressure", "method": {"name": "r²SCAN, from cells of slightly less and more volume with the shape and atoms relaxed, at 0 K", "program": "dft", "known_error": "In our tests of r²SCAN on nine mostly stiff crystals without moments, the gap's dE/d ln V was on average 1.0 eV from the measured one and its dE/dP 7 meV per GPa, though a soft crystal's error per GPa can be many times that."}, "notes": ["The remaining notes are on the crystal's structure and ground state.", "r²SCAN puts Cu's and Ag's filled d levels too high, so such a compound's gap is typically 0.6 to 1.1 eV too narrow, and can close."], "caution": "Some of these results are doubtful; see the notes after them.", "structure": {"cell": {"a": 5.37, "c": 10.769}, "sites": [["Cu", "2a", 0, 0, 0], ["Be", "4d", 0, 0.5, 0.25], ["Ga", "2b", 0, 0, 0.5], ["Se", "8i", 0.248, 0.248, 0.1355]], "relaxed_in": "r²SCAN", "starting_structure": "a calculated one, made by putting other elements into a structure from the Materials Project or the Crystallography Open Database and relaxing it with the learned potential PET-OMat"}, "values": {"gap_slope_with_pressure_meV_per_GPa": null, "gap_slope_with_log_volume_eV": null, "least_direct_gap_slope_with_log_volume_eV": -5.38, "hydrostatic_bulk_modulus_GPa": 75.4}, "ground_state": {"method": "r²SCAN", "program": "dft", "energy_above_hull_meV_per_atom": 26, "band_gap_eV": 2.0, "magnetic_order": "none"}, "notes_on_the_results": {"notes": ["With 2% less and more volume (steps of 0.02 in ln V), and the shape and atoms relaxed, the pressure changes by +1.57 and −1.44 GPa, which is a bulk modulus of 75.4 GPa. Each 1% of volume changes a by 0.35% and c by 0.31%.", "The r²SCAN gap changes by 0 meV when squeezed and by −30 meV when stretched. Those make no single slope, as the bottom of the conduction bands moves to another k-point when stretched. The squeezed side alone gives a dE/d ln V of 0.01 eV and the stretched side −1.52, and neither counts as a result.", "The least direct gap changes by +108 meV when squeezed and by −108 meV when stretched, so its dE/d ln V is −5.38 eV and its dE/dP is 71.4 meV per GPa."]}, "run_times": {"this_property": ["r²SCAN relaxation in a fixed cell, 5 runs (8 atoms, 245 k-points): from 15 s (1 step) to 25 s (3 steps) on 4 vCPUs (AMD EPYC), summing to 93 s.", "r²SCAN single point with band energies, 3 runs (8 atoms, 75 k-points): from 12 s (bands at 41 k-points) to 12 s (bands at 40 k-points) on 4 vCPUs (AMD EPYC), summing to 36 s.", "Together these used 8.6 vCPU-minutes."]}}